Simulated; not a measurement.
{"formula": "Ba2Pd6AuGe", "space_group": "C2/m", "property": "optical response and colour of a metal", "method": {"name": "r²SCAN", "program": "dft", "known_error": "In our tests on 21 metals, its reflectance near 633 nm missed the measured one by 4 percentage points in the median, but by 19 to 28 in copper, TiN and AuAl₂, and in an earlier test by 38 in VN."}, "notes": ["The spectrum is that of independent particles, without local fields or spin–orbit coupling. The free electrons' damping isn't calculated, but taken as 0.1 eV. The transitions between bands are smeared by 0.1 eV, and their lifetimes, which would smooth peaks and dips, are left out.", "A reflectance is a flat surface's at normal incidence, and the colour is that of its mirror reflection in daylight. They and ε are means over polarisations. The film is free-standing and has that mean ε, and the sunlight is AM1.5G. The sphere is far smaller than the wavelength, and a value for a range is a mean over photon energy.", "The lowest plasmon is taken as the first energy at which ε₁ rises through zero with an ε₂ under 2, or under 5 if that zero is sharp."], "structure": {"cell": {"a": 12.164, "b": 5.55, "c": 8.686, "beta": 130.93}, "sites": [["Ba", "4i", 0.2649, 0, 0.8074], ["Pd", "4i", 0.2519, 0, 0.4012], ["Pd", "8j", 0.0144, 0.2461, 0.284], ["Au", "2a", 0, 0, 0], ["Ge", "2d", 0, 0.5, 0.5]], "relaxed_in": "r²SCAN", "starting_structure": "a calculated one from the Alexandria database"}, "values": {"unscreened_plasma_energy_of_free_electrons_eV": 3.19, "least_unscreened_plasma_energy_over_polarisations_eV": 2.71, "polarisation_of_plasmon_and_onset": "in the direction in which the crystal conducts best", "lowest_plasmon_eV": null, "interband_onset_eV": null, "reflectance_percent": {"450 nm": 52, "550 nm": 52, "633 nm": 52, "650 nm": 52}, "permittivity_at_633_nm": {"ε1": 2.5, "ε2": 20}, "interband_ε2": {"0.5 eV": 22, "0.75 eV": 23, "1 eV": 18, "1.25 eV": 15, "1.5 eV": 21, "2 eV": 20, "3 eV": 11, "5 eV": 4.3}, "colour_CIELAB": {"L*": 77, "a*": 0, "b*": 0, "C*": 0}, "sunlight_absorbed_by_an_opaque_piece_percent": 49, "daylight_through_a_10_nm_film_percent": 25, "width_of_hyperbolic_range_eV": 0.0, "absorption_of_a_small_sphere_in_water_um2_per_um3": {"400 to 700 nm": 17, "700 to 1350 nm": 5.4}, "mean_interband_ε2_from_800_to_2500_nm": 19}, "ground_state": {"method": "r²SCAN", "program": "dft", "energy_above_hull_meV_per_atom": 28, "magnetic_order": "none"}, "notes_on_the_results": {"notes": ["The free electrons' plasma energy is 3.19 eV (3.7 along c, 3.1 along b and 2.7 perpendicular to the bc plane). The plasmon is given for light polarised in the direction in which the crystal conducts best. That polarisation's ε₁ first rises through zero at 0.86 eV, but with an ε₂ of 18 that is too damped to count as a plasmon. That polarisation has no plasmon up to 24 eV.", "Up to 8 eV, the mean ε₂ of the transitions between bands has a local peak of 23 at 1.7 eV. For light polarised in the direction in which the crystal conducts best, the ε₂ of the transitions between bands is already over 1 at 0.3 eV, the lowest energy that is looked at, so no onset is given.", "At 633 nm, by axis, ε is −0.89 + 22i at 31° from a, 3.9 + 23i at 10° from c and 4.6 + 16i along b. Depending on the polarisation, the reflectance runs from 46 to 55%, a contrast of 9 points.", "The absorption of a small sphere of it in water has no strong, clear peak between 0.5 and 5 eV, but rises to 92 μm² per μm³ by 5 eV. The sphere's plasmon needs ε₁ near −3.5 and a small ε₂.", "From 5.45 eV to 8 eV, the highest that is looked at, ε₁ is negative for one polarisation and positive for another, and that is the widest of several such stretches. But to count as hyperbolic it has to be larger in size than ε₂ in both, and no such range is 0.05 eV wide. Within that stretch it comes nearest at 6.52 eV, where ε is −0.86 + 3.4i at 13° from c and 0.68 + 3.5i along b."]}, "run_times": {"this_property": ["r²SCAN single point with independent-particle optics (10 atoms, 288 k-points, 144-point k-mesh for the optics, 185 bands, k·p interpolation between the k-points): 70 s on 16 vCPUs (AMD EPYC)."]}}